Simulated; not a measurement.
{"formula": "Y4AsTe2Se", "space_group": "P2/m", "property": "surface energy and work function", "of": {"face": "(1 1 1)", "termination": "2 Y, with AsTe2Se at 0.13 Å beneath it as cut"}, "method": {"name": "r²SCAN+rVV10 on a slab", "program": "our DFT code", "known_error": "In our r²SCAN tests, work functions were 0.2 eV too low on average and up to 0.7 (37 faces of 16 crystals), and five elements' mean surface energies within 21% of measurement; compounds' are untested."}, "notes": ["The surface stress is rough: in our test on one face of a metal, it went from 0.8 to 1.9 N/m with the mesh and the thickness.", "The cut breaks 5.6 Y–Te (3.11 to 3.14 Å), 2.8 Y–As (2.83 Å) and 2.8 Y–Se (2.87 Å) bonds per nm², for the two new faces together.", "The slab is bare and stoichiometric. A learned potential (PET-OMat) chose its cut and starting positions, from which r²SCAN+rVV10 relaxed it. A reconstruction may have been missed, and no other thickness was tried.", "The values leave out spin–orbit coupling."], "values": {"surface_energy_J_per_m2": 0.71, "work_function_eV": 2.97, "tensile_surface_stress_averaged_over_directions_N_per_m": 1.6, "outer_atoms_move_out_from_slab_middle_A": {"Y": -0.28}}, "structure": {"cell": {"a": 7.226, "b": 4.181, "c": 7.419, "beta": 109.01}, "sites": [["Y", "2m", 0.255, 0, 0.7829], ["Y", "2n", 0.2332, 0.5, 0.216], ["As", "1a", 0, 0, 0], ["Te", "1f", 0, 0.5, 0.5], ["Te", "1g", 0.5, 0, 0.5], ["Se", "1e", 0.5, 0.5, 0]], "relaxed_in": "r²SCAN+rVV10", "starting_structure": "a calculated one from the Alexandria database", "slab": {"atoms": 32, "thickness_A": 11.9, "surface_cell": {"a": 8.35, "b": 8.52, "gamma": 90.0}}}, "ground_state": {"method": "r²SCAN+rVV10", "program": "our DFT code", "energy_above_hull_meV_per_atom": 18, "magnetic_order": "none"}, "repeats": [{"of": "a slab", "report": ["VASP repeated this slab, with its atoms where our DFT code left them. Its figures, with our DFT code's in brackets, are: surface energy 0.71 J/m² (0.71 J/m²); surface stress 1.6 N/m (1.6 N/m); work function 2.96 eV (2.97 eV).", "Its runs were for 2 slabs together."]}], "run_times": {"this_property": ["The learned potential PET-OMat, first guess at the structure, which DFT may not use (8 atoms): 13 s on 4 vCPUs (AMD EPYC).", "The learned potential PET-OMat, screening and relaxations of candidate slabs, 3 runs (at most 112 atoms): from 26 s (1 face) to 1.8 min (13 faces) on 16 vCPUs (Intel Xeon), summing to 2.8 min.", "Our DFT code, r²SCAN+rVV10 relaxation in a fixed cell, 3 runs (cell with vacuum): from 43 s (24 atoms, 45 k-points, 4 steps) to 79 s (32 atoms, 25 k-points, 4 steps) on 16 vCPUs, summing to 2.9 min.", "Our DFT code, r²SCAN+rVV10 single point, 6 runs: from 26 s (8 atoms, 1,001 k-points) to 52 s (32 atoms, 56 k-points, cell with vacuum) on 16 vCPUs, summing to 4.2 min.", "Together these used 2.6 vCPU-hours.", "These runs were for 3 cuts of its faces together."]}}